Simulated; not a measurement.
{"material": "amorphous SiO₂/largely crystalline HfO₂ with an oxide layer of 75% V and 25% Ge", "family": "dipole layers between amorphous silica and largely crystalline hafnia", "design": {"dopant": "Ge", "codopant": "V", "share": 75}, "added_cations_1e14_per_cm2": {"Ge": 1.81, "V": 5.44}, "method": "Learned potentials made this structure. NEP89 quenched the two films, and PET-MAD relaxed them, and then, with every mass set to 25 u, melted the middle of the stack at 5000 K, held it at 3200 K for 4.5 ps, cooled it to 1400 K in 9 ps and then to 100 K, and relaxed it. r²SCAN at 500 eV (PAW, Γ point, dipole correction) then relaxed it for up to 12 steps, towards 0.12 eV/Å. Atoms tagged 0 stayed where the potentials put them, and those tagged 2 moved as one body. The undoped stacks' and crystalline oxides' values were calculated beforehand in the DFT code, with the same PAW files. A threshold shift is the vacuum step of a blank, which is the same stack with a layer of HfO₂, less this stack's.", "check_against_measurements": "This method missed its check: for six elements, differences between mean shifts were 0.32 V off, where 0.25 was allowed and predicting no change gives 0.44. That supports a large change's direction, and not its size. The other quantities are unchecked. No measured shift was compared for Ge. No measured shift was compared for V.", "limits": "There is no silicon channel, gate metal or fixed charge, and the layer was put at the interface by hand. The potentials have no explicit long-range electrostatics. PET-MAD's energies favour large dipoles more than r²SCAN's do, so it probably exaggerates differences between layers. The slab's free faces can set its gap. The melt's height is fixed by an assumed volume for each oxide, which the added thickness mostly repeats.", "note": "This is one small glass. Its step scatters from glass to glass by 0.6 to 1.2 V, depending on the layer, so only the mean of many is a prediction. A state's shares are as the DFT code divides it among the atoms, and another division would give other shares.", "zero_of_the_shifts": "The blank only adds HfO₂ to HfO₂, which should shift nothing, yet its vacuum step lies 0.26 ± 0.05 V from that of the stack with no layer, for an unknown cause. So the zero of these shifts is unsure by about that much, and those from the blank were mostly more negative than the measured ones.", "threshold_shift_of_all_cells_V": {"mean": -0.283, "standard_error": 0.065, "cells": 126, "mean_from_the_stack_with_no_layer": -0.012}, "r2SCAN": {"vacuum_step_hafnia_less_silica_eV": -1.471, "slab_gap_eV": 1.858, "highest_filled_state_shares": {"Si": 0.0, "O": 0.95, "Hf": 0.05, "V": 0.0, "Ge": 0.0}, "lowest_empty_state_shares": {"Si": 0.0, "O": 0.25, "Hf": 0.03, "V": 0.72, "Ge": 0.0}, "threshold_shift_V": -0.671, "largest_force_left_eV_per_angstrom": 0.081, "dopants": {"Ge": {"effective_coordination_number": 4.0, "oxygen_bond_angstrom": 1.733, "share_of_its_oxygens_on_Si": 0.75, "share_of_its_oxygens_on_Hf": 0.25}, "V": {"effective_coordination_number": 4.09, "oxygen_bond_angstrom": 1.75, "share_of_its_oxygens_on_Si": 0.16, "share_of_its_oxygens_on_Hf": 0.76}}, "Si_O_Si_bridges": 38, "oxygens_on_one_Si": 20, "O_O_bonds": 0}, "structure_from_the_learned_potentials": {"cell_angstrom": [10.5, 10.5, 30.0], "elements": "Si Si O O O Si O Si Si O O Si O O Si O O O O O O Si O O Si Si Si Si O O O Si O O O O Si O Si O O O O O Si O O O Si O O Si O Si O O Si O O O Si O Si O O O O O Si O Si O Hf O Hf O O O O O O O O O Hf Hf Hf Hf O O O O O O O Hf Hf Hf O O O O O Hf Hf O O O O Hf O Hf O O O Hf O Hf Hf O Hf O O Hf O O O O Hf Hf Hf O Hf O O O O O Hf O Hf O O O O O V V O O O O Ge O O O O V O O O O V O O V V Ge O O O", "tags": "110100111011100001001011010000100110001000000011011111000101111100111011111111111121212121222112112221222221222212122122121212212121112121111222111111111111111111111111111", "positions_angstrom": [[8.768, 6.82, 11.966], [5.733, 7.552, 9.586], [6.332, 1.3, 5.272], [3.662, 4.132, 11.321], [5.314, 8.679, 8.479], [4.929, 1.329, 6.125], [4.819, 1.93, 11.793], [7.752, 4.179, 10.604], [1.951, 9.185, 16.521], [9.841, 3.925, 6.999], [6.176, 4.008, 10.887], [10.43, 6.928, 16.188], [10.459, 1.202, 11.005], [1.359, 10.039, 5.518], [8.41, 9.022, 7.466], [3.289, 8.158, 5.699], [5.456, 6.79, 6.495], [8.178, 5.684, 10.997], [3.045, 9.826, 7.711], [9.927, 9.384, 7.037], [4.51, 6.623, 10.089], [8.284, 3.799, 7.46], [2.47, 1.663, 10.396], [2.366, 7.781, 21.091], [10.483, 0.13, 6.164], [9.5, 8.706, 19.741], [7.74, 1.018, 6.046], [6.879, 6.454, 7.19], [4.402, 2.863, 6.206], [0.426, 1.409, 7.034], [7.792, 0.258, 11.131], [3.821, 6.833, 6.478], [3.861, 0.31, 5.435], [5.265, 4.118, 13.392], [7.471, 9.568, 14.007], [8.003, 7.577, 6.861], [0.567, 2.962, 7.425], [3.082, 6.84, 7.956], [0.996, 2.326, 10.466], [7.867, 2.301, 7.033], [8.279, 9.181, 9.058], [9.19, 0.723, 5.292], [6.716, 6.516, 8.809], [3.444, 5.372, 5.851], [4.472, 10.071, 8.485], [1.948, 3.514, 6.851], [4.275, 3.406, 19.743], [4.353, 10.479, 10.032], [2.856, 9.693, 6.081], [7.713, 6.915, 13.23], [8.502, 3.08, 11.516], [3.426, 5.818, 9.158], [6.45, 8.396, 10.773], [5.307, 4.303, 15.004], [8.104, 3.951, 9.052], [0.556, 2.949, 9.043], [3.469, 4.04, 6.801], [5.956, 3.931, 17.931], [7.447, 10.14, 6.828], [4.764, 0.198, 15.006], [5.024, 3.539, 11.899], [9.519, 10.303, 20.078], [2.19, 4.743, 11.476], [10.322, 6.421, 12.104], [3.98, 4.497, 8.306], [5.157, 0.792, 7.659], [2.108, 5.589, 10.075], [9.012, 1.25, 13.532], [3.694, 0.927, 11.164], [7.414, 4.981, 6.765], [7.858, 9.235, 10.602], [8.912, 8.345, 11.422], [7.545, 6.607, 20.617], [9.467, 5.4, 20.892], [7.502, 1.188, 20.592], [8.091, 8.156, 19.061], [1.087, 5.911, 16.838], [1.015, 3.232, 16.016], [6.06, 9.413, 17.609], [10.445, 6.468, 14.657], [4.327, 1.016, 17.607], [9.478, 2.388, 21.081], [2.4, 9.526, 24.72], [6.39, 6.653, 17.754], [2.398, 2.842, 23.194], [7.65, 5.107, 17.126], [5.897, 8.091, 23.2], [0.778, 6.448, 20.618], [4.148, 6.688, 22.714], [5.931, 7.766, 21.071], [9.399, 9.522, 24.724], [7.647, 9.21, 22.907], [2.397, 1.466, 24.667], [7.786, 5.007, 19.245], [4.154, 8.294, 18.982], [4.15, 0.177, 24.292], [4.401, 6.823, 17.192], [1.229, 1.369, 17.014], [2.398, 6.716, 24.669], [0.648, 9.209, 22.904], [0.651, 6.688, 22.713], [9.537, 4.113, 17.506], [0.648, 3.959, 22.901], [5.898, 2.843, 23.194], [7.649, 0.175, 24.293], [2.396, 4.274, 24.721], [7.646, 6.69, 22.714], [6.456, 7.73, 15.627], [4.147, 1.438, 22.71], [7.648, 5.426, 24.293], [0.65, 1.438, 22.709], [9.398, 2.842, 23.194], [3.617, 5.839, 18.671], [5.899, 4.271, 24.723], [10.055, 0.897, 16.28], [4.148, 5.426, 24.295], [7.649, 1.438, 22.71], [3.358, 9.446, 13.961], [0.649, 5.425, 24.292], [9.399, 6.713, 24.667], [0.799, 1.066, 20.554], [4.148, 3.96, 22.906], [0.784, 4.762, 19.258], [9.398, 8.092, 23.198], [9.268, 7.905, 21.155], [4.151, 9.212, 22.903], [9.398, 1.462, 24.663], [6.926, 1.398, 16.131], [2.399, 8.092, 23.197], [4.154, 10.258, 19.226], [0.649, 0.177, 24.29], [5.787, 5.346, 20.493], [4.089, 6.86, 20.487], [8.947, 6.658, 16.768], [5.898, 9.52, 24.728], [2.194, 5.539, 12.881], [9.399, 4.272, 24.721], [1.974, 2.801, 20.852], [8.451, 0.475, 15.241], [3.237, 8.236, 16.219], [9.446, 3.788, 19.631], [5.899, 1.46, 24.661], [7.649, 3.96, 22.904], [5.895, 6.711, 24.669], [4.666, 2.877, 15.562], [0.278, 7.878, 19.218], [7.25, 8.385, 17.299], [6.151, 3.841, 19.598], [7.731, 2.555, 19.166], [1.892, 8.21, 13.513], [5.913, 0.169, 20.087], [5.02, 8.338, 13.462], [8.926, 1.423, 11.819], [1.966, 10.107, 17.856], [8.396, 9.314, 16.499], [2.334, 3.407, 17.998], [0.373, 1.939, 18.785], [6.638, 8.122, 13.988], [0.544, 8.394, 16.394], [4.461, 5.504, 15.691], [6.864, 4.489, 15.446], [1.071, 3.581, 11.497], [5.194, 1.332, 16.138], [2.586, 5.317, 20.865], [2.547, 0.233, 20.316], [0.849, 4.284, 17.314], [2.7, 3.936, 19.735], [1.022, 6.748, 13.311], [2.061, 10.389, 15.396], [6.234, 2.72, 21.063], [3.172, 0.041, 12.397]]}, "structure_after_r2SCAN": {"cell_angstrom": [10.5, 10.5, 30.0], "elements": "Si Si O O O Si O Si Si O O Si O O Si O O O O O O Si O O Si Si Si Si O O O Si O O O O Si O Si O O O O O Si O O O Si O O Si O Si O O Si O O O Si O Si O O O O O Si O Si O Hf O Hf O O O O O O O O O Hf Hf Hf Hf O O O O O O O Hf Hf Hf O O O O O Hf Hf O O O O Hf O Hf O O O Hf O Hf Hf O Hf O O Hf O O O O Hf Hf Hf O Hf O O O O O Hf O Hf O O O O O V V O O O O Ge O O O O V O O O O V O O V V Ge O O O", "tags": "110100111011100001001011010000100110001000000011011111000101111100111011111111111121212121222112112221222221222212122122121212212121112121111222111111111111111111111111111", "positions_angstrom": [[8.862, 6.769, 11.948], [5.732, 7.552, 9.58], [6.332, 1.3, 5.272], [3.734, 4.076, 11.394], [5.314, 8.679, 8.479], [4.929, 1.329, 6.125], [4.907, 1.863, 11.71], [7.805, 4.14, 10.615], [2.247, 8.791, 16.657], [9.841, 3.925, 6.999], [6.228, 4.044, 10.92], [10.703, 6.562, 16.27], [10.465, 1.19, 11.01], [1.359, 10.039, 5.518], [8.41, 9.022, 7.466], [3.289, 8.158, 5.699], [5.456, 6.79, 6.495], [8.332, 5.62, 10.972], [3.045, 9.826, 7.711], [9.927, 9.384, 7.037], [4.512, 6.624, 10.091], [8.284, 3.799, 7.46], [2.474, 1.615, 10.45], [2.737, 7.132, 21.142], [10.483, 0.13, 6.164], [9.89, 8.083, 19.787], [7.74, 1.018, 6.046], [6.879, 6.454, 7.19], [4.402, 2.863, 6.206], [0.426, 1.409, 7.034], [7.812, 0.209, 11.167], [3.821, 6.833, 6.478], [3.861, 0.31, 5.435], [5.412, 3.868, 13.442], [7.575, 9.326, 14.068], [8.003, 7.577, 6.861], [0.567, 2.962, 7.425], [3.082, 6.84, 7.956], [1.006, 2.307, 10.465], [7.867, 2.301, 7.033], [8.279, 9.181, 9.058], [9.19, 0.723, 5.292], [6.716, 6.516, 8.809], [3.444, 5.372, 5.851], [4.472, 10.071, 8.485], [1.948, 3.514, 6.851], [4.662, 2.8, 19.715], [4.33, 10.42, 10.038], [2.856, 9.693, 6.081], [7.817, 6.76, 13.221], [8.495, 3.011, 11.55], [3.44, 5.818, 9.153], [6.456, 8.373, 10.778], [5.547, 3.964, 15.049], [8.104, 3.951, 9.052], [0.556, 2.949, 9.043], [3.469, 4.04, 6.801], [6.376, 3.324, 17.927], [7.447, 10.14, 6.828], [4.972, -0.116, 15.095], [5.107, 3.458, 11.908], [9.931, 9.671, 20.153], [2.262, 4.684, 11.491], [10.428, 6.469, 12.131], [3.98, 4.497, 8.306], [5.157, 0.792, 7.659], [2.158, 5.537, 10.102], [9.075, 1.093, 13.564], [3.723, 0.881, 11.178], [7.414, 4.981, 6.765], [7.865, 9.198, 10.605], [8.92, 8.297, 11.414], [7.931, 5.976, 20.659], [9.862, 4.732, 20.925], [7.896, 0.588, 20.643], [8.47, 7.599, 19.103], [1.368, 5.494, 16.814], [1.373, 2.82, 16.005], [6.419, 8.887, 17.796], [10.623, 6.257, 14.705], [4.722, 0.567, 17.722], [9.843, 1.767, 21.129], [2.794, 8.846, 24.765], [6.727, 6.156, 17.755], [2.792, 2.162, 23.24], [7.958, 4.62, 17.157], [6.292, 7.411, 23.246], [1.15, 5.825, 20.654], [4.542, 6.007, 22.76], [6.33, 7.12, 21.113], [9.794, 8.842, 24.77], [8.042, 8.529, 22.953], [2.792, 0.786, 24.712], [8.158, 4.415, 19.26], [4.508, 7.76, 19.097], [4.544, -0.504, 24.337], [4.716, 6.426, 17.273], [1.504, 0.971, 17.072], [2.793, 6.036, 24.715], [1.043, 8.529, 22.95], [1.046, 6.008, 22.759], [9.891, 3.635, 17.488], [1.042, 3.279, 22.947], [6.293, 2.162, 23.24], [8.044, -0.505, 24.338], [2.79, 3.594, 24.766], [8.041, 6.009, 22.759], [6.641, 7.406, 15.687], [4.542, 0.758, 22.756], [8.043, 4.746, 24.339], [1.045, 0.757, 22.754], [9.793, 2.162, 23.24], [3.997, 5.301, 18.695], [6.294, 3.59, 24.769], [10.306, 0.576, 16.292], [4.542, 4.746, 24.341], [8.044, 0.758, 22.755], [3.522, 9.308, 13.956], [1.044, 4.745, 24.338], [9.793, 6.032, 24.713], [1.172, 0.442, 20.595], [4.543, 3.28, 22.952], [1.164, 4.208, 19.234], [9.793, 7.412, 23.244], [9.673, 7.243, 21.185], [4.546, 8.532, 22.948], [9.793, 0.782, 24.708], [7.199, 1.005, 16.206], [2.794, 7.412, 23.243], [4.536, 9.733, 19.304], [1.044, -0.504, 24.336], [6.17, 4.725, 20.508], [4.468, 6.246, 20.528], [9.234, 6.232, 16.86], [6.292, 8.84, 24.774], [2.279, 5.474, 12.895], [9.794, 3.592, 24.767], [2.342, 2.189, 20.829], [8.704, 0.147, 15.259], [3.517, 7.844, 16.376], [9.829, 3.148, 19.636], [6.294, 0.78, 24.707], [8.044, 3.28, 22.95], [6.29, 6.031, 24.715], [4.94, 2.532, 15.632], [0.665, 7.259, 19.252], [7.608, 7.904, 17.352], [6.529, 3.222, 19.605], [8.102, 1.953, 19.192], [2.002, 8.123, 13.577], [6.282, -0.407, 20.189], [5.12, 8.105, 13.527], [8.948, 1.361, 11.859], [2.256, 9.728, 17.982], [8.654, 8.901, 16.481], [2.607, 2.793, 18.006], [0.626, 1.394, 18.877], [6.739, 7.884, 14.062], [0.827, 8.016, 16.541], [4.708, 5.144, 15.758], [7.116, 4.129, 15.457], [1.113, 3.551, 11.508], [5.47, 0.994, 16.229], [2.964, 4.679, 20.875], [2.948, -0.357, 20.433], [1.163, 3.862, 17.301], [3.069, 3.322, 19.724], [1.124, 6.671, 13.352], [2.321, 10.033, 15.55], [6.632, 2.117, 21.096], [3.297, 0.001, 12.467]]}, "run_times": ["melt and quench of 2 cells with the learned potential PET-MAD, 64 runs (171 atoms): 2,425 to 5,981 s each on 4 vCPUs (AMD EPYC, Intel Xeon).", "r²SCAN relaxation, 128 runs (171 atoms): 120 to 1,253 s each on 16 vCPUs (AMD EPYC, Intel Xeon).", "HSE06 single point, 4 runs (171 atoms): 640 to 1,909 s each on 16 vCPUs (AMD EPYC, Intel Xeon)."]}